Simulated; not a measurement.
{"formula": "NH4VO2(HPO4)", "space_group": "Pca2_1", "property": "spin–orbit splittings at the band edges", "method": {"name": "r²SCAN with spin–orbit coupling", "program": "dft", "known_error": "In our tests on 11 semiconductors with no atom heavier than tellurium, r²SCAN's split-off energies were typically 5% under the measured ones (in Carrier and Wei, arXiv:cond-mat/0403409), while its gaps are usually too narrow, and its spin splittings have had only one test against measurement (Sakano et al., arXiv:1205.3005)."}, "notes": ["The bands, and so the gap, were made self-consistent with spin–orbit coupling, with no atom moved.", "The remaining notes are on the crystal's structure and ground state.", "In our tests on thirteen oxides of pentavalent V, the gap in r²SCAN was from 13% narrower than the measured one to 30% wider, and more often wider."], "structure": {"cell": {"a": 6.753, "b": 8.59, "c": 9.129}, "sites": [["N", "4a", 0.2277, 0.2035, 0], ["H", "4a", 0.1232, 0.1801, 0.4903], ["H", "4a", 0.1631, 0.2256, 0.9004], ["H", "4a", 0.1618, 0.1067, 0.0448], ["H", "4a", 0.2101, 0.2981, 0.0682], ["H", "4a", 0.2257, 0.9082, 0.9039], ["V", "4a", 0.0337, 0.5193, 0.7616], ["P", "4a", 0.1857, 0.8081, 0.1937], ["O", "4a", 0.019, 0.7034, 0.2545], ["O", "4a", 0.0405, 0.5461, 0.9333], ["O", "4a", 0.1203, 0.7132, 0.6816], ["O", "4a", 0.1265, 0.8841, 0.0516], ["O", "4a", 0.2097, 0.4474, 0.2075], ["O", "4a", 0.2177, 0.9428, 0.3065]], "relaxed_in": "r²SCAN+rVV10", "starting_structure": "a measured one from the Crystallography Open Database"}, "values": {"r²SCAN_gap_without_the_coupling_eV": 2.7, "r²SCAN_gap_with_the_coupling_eV": 2.7, "valence_top_at": "Γ", "conduction_bottom_at": "Γ", "valence_spin_splitting_meV": 0, "valence_spin_splitting_coefficient_α_eV_Å": "under 0.05", "conduction_spin_splitting_meV": 0, "conduction_spin_splitting_coefficient_α_eV_Å": "under 0.05"}, "ground_state": {"method": "r²SCAN+rVV10", "program": "dft", "energy_above_hull_meV_per_atom": 6, "magnetic_order": "none"}, "notes_on_the_results": {"notes": ["Without the coupling, neither edge is a threefold level that lies clear of the other bands, so no split-off energy is given.", "Spins at the valence edge: the band's two branches lie within 1 meV of each other. Near Γ they have no splitting that is linear in k, or one with a coefficient under 0.05 eV Å.", "Spins at the conduction edge: the band's two branches lie within 1 meV of each other. Near Γ they have no splitting that is linear in k, or one with a coefficient under 0.05 eV Å. The fit gives about 0.009, which is too small to be resolved here."]}, "run_times": {"this_property": ["r²SCAN single point (56 atoms, 24 k-points): 31 s on 4 vCPUs (AMD EPYC).", "r²SCAN single point (56 atoms, 72 k-points): 17 s on 16 vCPUs (AMD EPYC).", "r²SCAN single point with band energies, 2 runs (56 atoms, 24 k-points): 18 s (bands at 10 k-points) and 31 s (bands at 60 k-points) on 16 vCPUs (AMD EPYC).", "r²SCAN+SOC single point with band energies (56 atoms, 24 k-points, with a search for the band edges over many further k-points): 3.4 min on 16 vCPUs (AMD EPYC).", "Together these used 74 vCPU-minutes."]}}